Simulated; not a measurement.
{"formula": "Tl3CaPu2S6", "space_group": "C2/m", "property": "relaxed structure and formation energy", "method": {"name": "r²SCAN+rVV10", "program": "dft", "known_error": "On compounds of Pa to Cm in our tests, with or without rVV10, it missed over 50 measured formation enthalpies by 0.07 to 0.08 eV per atom and 147 volumes by 2.2% on average."}, "notes": ["A learned potential took the relaxation's first steps, and DFT finished it. No distortion of lower symmetry was looked for, except any that an order of spins or orbitals brings, so the crystal may be unstable against one.", "The values with spin–orbit coupling rest on a further run, with no atom moved and the spins started along c. All the others leave it out. With Pa to Cm we haven't tested the coupling's effect on the formation energy against measurement, and it can differ much between functionals and between programs.", "The hull is built from a list of measured and predicted phases of these elements, in the same method. Most of those were relaxed by a learned potential and then loosely by DFT, which in a few left the potential's cell as it was.", "In our tests the cohesive energies of Th to Cm missed by up to 1 eV per atom.", "Without spin–orbit coupling, which lowers free atoms of Tl, Pb, Bi and Po, the cohesive energy is too high.", "The density takes Pu's mass number as 244.", "A label such as Tl1 counts that element's sites, in the structure's order.", "Our list of phases has no other structure of this formula, so none was compared.", "A partly filled 5f shell has several states in r²SCAN, and a calculation can end in one that is up to 0.1 eV per atom above the lowest, with another gap and another ranking of the magnetic orders.", "The moments on plutonium are the spins alone, without the orbital moment, which opposes the spin and is usually as large or larger. The real moments on plutonium, and their order, may be quite different, or they may vanish. With five 5f electrons plutonium's real moment is about 1 μB at most, and with six it is zero, so a larger spin here doesn't mean a larger real moment.", "Plutonium has no stable isotope, so this crystal is radioactive.", "Its gap is called direct or indirect in the zone of the magnetic cell, which is 4 times as large as the crystal's primitive cell and folds its bands. r²SCAN puts the filled 5f levels of plutonium too high and the empty ones too low, so the real gap may be much wider than r²SCAN's.", "With spin–orbit coupling a gap in r²SCAN+rVV10 is usually too narrow, so it needn't be nearer the real one than the gap without.", "r²SCAN+rVV10 can choose the wrong magnetic order, or give one to a crystal that really has none."], "caution": "Some of these results are doubtful; see the notes after them.", "structure": {"cell": {"a": 7.055, "b": 12.162, "c": 7.731, "beta": 107.45}, "sites": [["Tl", "2a", 0, 0, 0], ["Tl", "4g", 0, 0.3372, 0], ["Ca", "2d", 0, 0.5, 0.5], ["Pu", "4h", 0, 0.1669, 0.5], ["S", "4i", 0.2215, 0, 0.6966], ["S", "8j", 0.2402, 0.3274, 0.7035]], "relaxed_in": "r²SCAN+rVV10", "before_relaxation": {"source": "a calculated one from the Alexandria database", "space_group": "C2/m", "cell": {"a": 7.066, "b": 12.224, "c": 7.805, "beta": 107.47}, "sites": [["Tl", "2a", 0, 0, 0], ["Tl", "4g", 0, 0.3362, 0], ["Ca", "2d", 0, 0.5, 0.5], ["Pu", "4h", 0, 0.1669, 0.5], ["S", "4i", 0.2165, 0, 0.694], ["S", "8j", 0.2405, 0.3257, 0.6986]]}}, "values": {"formation_energy_eV_per_atom": -1.502, "energy_above_hull_meV_per_atom": 3, "cohesive_energy_eV_per_atom": 4.43, "band_gap_eV": 0.12, "gap_is_direct": true, "least_direct_gap_eV": 0.12, "density_g_per_cm3": 7.0, "volume_Å3_per_atom": 26.37, "magnetic_order": "antiferromagnetic", "kind_of_order_is_decided_in_this_method": true, "net_moment_μB_per_formula_unit": 0.0, "formation_energy_with_spin_orbit_eV_per_atom": -1.467, "band_gap_with_spin_orbit_eV": 0.0, "dimensions_of_bonding": 3, "is_polar": false, "nearest_neighbours_Å": {"Pu–S": 2.73, "Ca–S": 2.82, "Tl–S": 3.18}, "neighbours": {"Tl1": "6 S (2 at 3.19 and 4 at 3.24 Å) [TlS₆ octahedron, angles 77 to 103°]", "Tl2": "6 S (2 at 3.18 and 4 at 3.24 Å) [TlS₆ octahedron, angles 77 to 105°]", "Ca": "6 S (2 at 2.82 and 4 at 2.86 Å) [CaS₆ octahedron, angles 84 to 96°]", "Pu": "6 S (2 at 2.73 and 4 at 2.75 Å) [PuS₆ octahedron, angles 84 to 94°]", "S1": "2 Pu at 2.73 Å, 1 Ca at 2.82 Å and 3 Tl (1 at 3.19 and 2 at 3.24 Å)", "S2": "2 Pu at 2.75 Å, 1 Ca at 2.86 Å and 3 Tl (1 at 3.18 and 2 at 3.24 Å)"}, "shortest_distances_of_other_pairs_Å": {"Tl–Tl": 3.96}, "lowest_mixture_of_other_formulas": [{"formula": "Tl4PuS4", "space_group": "C2/m", "share_of_atoms": 0.562, "formation_energy_eV_per_atom": -0.936, "structure_is_from": "Alexandria"}, {"formula": "CaS", "space_group": "Fm-3m", "share_of_atoms": 0.167, "formation_energy_eV_per_atom": -2.485, "structure_is_from": "the Materials Project"}, {"formula": "Pu3S5", "space_group": "Pnma", "share_of_atoms": 0.167, "formation_energy_eV_per_atom": -2.043, "structure_is_by_analogy": true}, {"formula": "Pu2S3", "space_group": "Pnma", "share_of_atoms": 0.104, "formation_energy_eV_per_atom": -2.157, "structure_is_by_analogy": true}], "energy_above_that_mixture_meV_per_atom": 3}, "notes_on_the_results": {"notes": ["Through its 6 S, each Tl shares edges with 6 Tl, 2 Ca and 4 Pu, and corners with 2 Ca and 4 Pu. Through its 6 S, Ca shares edges with 6 Tl and 6 Pu, and corners with 6 Tl. Through its 6 S, Pu shares edges with 6 Tl, 3 Ca and 3 Pu, and corners with 6 Tl.", "The formation energy is relative to hcp Tl, fcc Ca, distorted δ-Pu (not its usual form, antiferromagnetic in r²SCAN+rVV10, unlike the real metal) and orthorhombic S₈.", "In its magnetic order, a distortion shifts atoms by up to 0.02 Å, which is averaged out in the structure that is given.", "With spin–orbit coupling any gap is at most 0.03 eV."]}, "run_times": {"relaxation_and_ground_state": ["The learned potential PET-OMat, first guess at the structure, which DFT may not use (12 atoms): 9 s on 4 vCPUs (AMD EPYC).", "r²SCAN+rVV10 single point (12 atoms, 30 k-points, spin-polarised): 43 s on 4 vCPUs (AMD EPYC).", "r²SCAN+rVV10 single point, 17 runs (spin-polarised, light settings): from 28 s (12 atoms, 128 k-points) to 16 min (48 atoms, 36 k-points) on 16 vCPUs, summing to 60 min.", "r²SCAN+rVV10 single point (48 atoms, 36 k-points, spin-polarised, light settings): 24 min on 32 vCPUs (AMD EPYC).", "r²SCAN+rVV10 relaxation, 5 runs (spin-polarised): from 3.0 min (12 atoms, 294 k-points, 2 steps) to 97 min (48 atoms, 32 k-points, 8 steps) on 16 vCPUs, summing to 2.1 h.", "r²SCAN+rVV10 relaxation, 3 runs (48 atoms, spin-polarised): from 18 min (32 k-points, 6 steps) to 71 min (72 k-points, 2 steps) on 32 vCPUs, summing to 1.8 h.", "r²SCAN+rVV10 relaxation, with its SCF unconverged, 3 runs (48 atoms, spin-polarised): from 8.5 min (32 k-points) to 36 min (72 k-points) on 16 vCPUs (Intel Xeon), summing to 66 min.", "r²SCAN+rVV10 single point, with its SCF unconverged (48 atoms, 36 k-points, spin-polarised, light settings): 24 min on 16 vCPUs (Intel Xeon).", "r²SCAN+rVV10 single point with band energies, with its SCF unconverged, 2 runs (48 atoms, 80 k-points, spin-polarised): 16 min (bands at 59 k-points) and 21 min (bands at 33 k-points) on 16 vCPUs (Intel Xeon).", "r²SCAN+rVV10 single point with band energies, 3 runs (48 atoms, spin-polarised): from 13 min (12 k-points, bands at 12 k-points) to 22 min (80 k-points, bands at 59 k-points) on 16 vCPUs, summing to 55 min.", "r²SCAN+rVV10+SOC single point with band energies (48 atoms, 12 k-points, bands at 12 k-points): 82 min on 16 vCPUs (Intel Xeon).", "Together these used 191 vCPU-hours."]}}